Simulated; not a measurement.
{"formula": "TiB2", "space_group": "P6/mmm", "property": "the elastic constants, and the bulk, shear and Young's moduli", "method": {"name": "small strains, starting from the crystal as relaxed in PBEsol", "program": "our DFT code", "run_in": "PBEsol", "as_run": ["Our DFT code strained the relaxed crystal, in PBEsol."], "in_general": "The cell is strained slightly along each independent direction, its atoms are relaxed, and the elastic constants are read from the stresses, in the ground state's own method and magnetic order. The moduli are Hill's means for a dense polycrystal at 0 K. They say how a perfect crystal gives at first, and nothing of when it yields or breaks. Our DFT code, VASP or ABINIT gives the forces and stresses, and our own scripts fit the constants to them. Outside our DFT code they also relax the atoms, and they correct VASP's stress for its cutoff."}, "notes": ["Our DFT code strained the relaxed crystal, in PBEsol."], "values": {"bulk_modulus_in_GPa": 266, "shear_modulus_in_GPa": 269, "Young's_modulus_in_GPa": 604}, "structure": {"cell": {"a": 3.017, "c": 3.185}, "sites": [["Ti", "1a", 0, 0, 0], ["B", "2d", "1/3", "2/3", 0.5]], "relaxed_in": "PBEsol", "starting_structure": "a measured one from the Crystallography Open Database"}, "notes_on_the_results": {"notes": ["Elastic constants in GPa (atoms relaxed under strains of about 2%, x along a and y in the plane of a and b): C₁₁ = 676, C₁₂ = 72.4, C₁₃ = 113, C₃₃ = 472, C₄₄ = 276.", "A polycrystal, by Hill's mean: bulk modulus 266 GPa, shear modulus 269 GPa, Young's modulus 604 GPa, Poisson's ratio 0.12."]}, "run_times": {"this_calculation": ["Our DFT code, PBEsol relaxation in a fixed cell for the elastic constants, 2 runs (3 atoms, 13,248 k-points, 1 step): 3 to 5 s each on 4 vCPUs.", "Our DFT code, PBEsol relaxation in a fixed cell for the elastic constants, 2 runs (3 atoms, 13,248 k-points, 3 steps): 11 to 37 s each on 16 vCPUs (AMD EPYC).", "Together these used 13 vCPU-minutes."]}}